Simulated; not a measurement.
{"material": "P6₃/mmc Ru(0001) on Fm-3m NdSb(100)", "family": "joints between two conductors", "design": {"substrate": "NdSb", "film": "Ru", "fit": 1}, "method": "One abrupt interface between two stoichiometric slabs in vacuum, at 0 K, with the film strained to the substrate. Indices are on the axes of each space group's standard setting. Each crystal was relaxed beforehand in r²SCAN+rVV10 in VASP. The learned potential PET-MAD ranked its faces and endings, and with D3 chose the arrangement, and but for magnetic metals and some other magnets set the film's thinning and inner displacements and each slab's far face, which DFT holds as they are. r²SCAN+rVV10 in our DFT code (PAW, 480 eV, dipole correction) relaxed up to 6 Å on each side of the interface, and the same atoms of each slab alone, for up to three pairs of endings. The values are those of the pair with the highest work of separation less the cost of its two cuts, which is the potential's less what the bare slabs gain in DFT.", "check_against_measurements": {"summary": "The works were compared with published values for 30 pairs. The 6 pairs of solid elements, whose values rest on estimated surface energies, were 0.27 J/m² off (root mean square), but the 24 of a metal on a carbide, nitride or boride, mostly measured as liquid drops and then raised by 28% (the median by which the solid metals' calculated surface energies exceed their liquids' measured surface tensions), were 1.3 J/m² too high on average, and their differences hardly beat predicting none (1.15 against 1.26 J/m²). The work functions of 41 faces, nearly all of elements, were 0.31 eV off, and 0.11 eV too low on average. Works between other compounds, and the distance, are unchecked. About a fifth of the library was added after this comparison: most of its magnets, ordered alloys and semimetals, every crystal of over 24 atoms, and those with Pr, Nd or a noble gas.", "properties": {"work of separation": {"bar": "missed, with an error in a change of 1.18 J/m², against a bar of 0.45 and 1.44 for predicting no change", "least_change_taken_as_resolved": "1.45 J/m²"}, "contact potential": {"bar": "missed, with an error in a change of 0.41 eV, against a bar of 0.30 and 0.82 for predicting no change", "least_change_taken_as_resolved": "0.45 eV"}}}, "warnings": ["The 4f electrons of Nd are held in the core, as for a trivalent atom, by pslibrary's PAW files with an added f projector that was set by agreement with VASP.", "Nothing tests how far the two crystals would react in time, or whether this interface could be grown. Other faces, endings or oxygen contents can give very different values."], "caution": "Some of these results are doubtful; see the notes after them.", "substrate": {"formula": "NdSb", "space_group": "Fm-3m", "lattice_lengths_A": [6.386, 6.386, 6.386], "face": "(100)", "cells_in_the_ending": 1, "outer_planes_before_relaxing": "NdSb, NdSb at 3.2 Å", "on_the_relaxed_bare_face": "each element's outermost atom lies at a depth of 0.0 Å for Sb and 0.2 Å for Nd", "bare_work_function_eV": 3.98}, "film": {"formula": "Ru", "space_group": "P6_3/mmc", "lattice_lengths_A": [2.699, 2.699, 4.267], "face": "(0001)", "cells_in_the_ending": 1, "outer_planes_before_relaxing": "Ru, Ru at 2.1 Å", "note": "The lattice lengths are the unstrained crystal's, and the bare levels the strained film's.", "bare_work_function_eV": 5.19}, "fit": "10 cells of Ru(0001) on 3 of NdSb(100), with [1-100] along [011], in 61.2 Å² and 84 atoms; the film is strained by +0.4% and −3.4% in the plane and +0.9% along its normal", "values": {"work_of_separation_J_per_m2": 2.54, "shortest_distance_across_A": 2.7, "contact_potential_eV": 1.22}, "standard_errors": {}, "definitions": {"work_of_separation_J_per_m2": "The energy to part the interface into two relaxed slabs, with the film still strained.", "shortest_distance_across_A": "The shortest distance between an atom of the substrate and one of the film.", "contact_potential_eV": "The film's work function less the substrate's, on the bare faces that join."}, "search": ["the learned potential PET-MAD, with D3's dispersion, relaxed 32 placings, and has a work of separation of 2.49 J/m² for this one", "NdSb ends, before relaxing and in one cell of its face, in NdSb, NdSb at 3.2 Å", "Ru ends, before relaxing and in one cell of its face, in Ru, Ru at 2.1 Å", "the potential has no spin, and was given La in place of Nd"], "other_endings": [], "bonding": "shortest distance across 2.70 Å (Ru–Sb, the film's atom first); contacts within 1.17 times their covalent radii and 0.7 Å of both atoms' shortest: Ru–Sb 14.7 per nm² at 2.70–3.26 Å, Ru–Nd 11.4 per nm² at 2.96–3.20 Å", "structure": {"cell_A": [[4.516, 0.0, 0.0], [0.0, 13.548, 0.0], [0.0, 0.0, 38.4]], "symbols": "Nd Sb Nd Sb Nd Sb Nd Sb Nd Sb Nd Sb Nd Sb Nd Sb Nd Sb Nd Sb Nd Sb Nd Sb Ru Ru Ru Ru Ru Ru Ru Ru Ru Ru Ru Ru Ru Ru Ru Ru Ru Ru Ru Ru Ru Ru Ru Ru Ru Ru Ru Ru Ru Ru Ru Ru Ru Ru Ru Ru Ru Ru Ru Ru Ru Ru Ru Ru Ru Ru Ru Ru Ru Ru Ru Ru Ru Ru Ru Ru Ru Ru Ru Ru", "substrate_atoms": 24, "positions_from_the_learned_potential_A": [[2.26, 2.28, 7.82], [4.51, 0.02, 7.67], [4.52, 0.01, 10.98], [2.25, 2.27, 11.0], [2.26, 2.26, 14.25], [0.0, 0.0, 14.22], [0.01, 13.53, 17.42], [2.29, 2.23, 17.64], [2.26, 6.79, 7.82], [4.51, 4.53, 7.67], [4.52, 4.53, 10.98], [2.25, 6.79, 11.0], [2.26, 6.78, 14.24], [4.52, 4.52, 14.23], [4.51, 4.49, 17.43], [2.19, 6.76, 17.73], [2.26, 11.31, 7.82], [4.51, 9.05, 7.67], [4.52, 9.04, 10.98], [2.25, 11.3, 11.0], [2.26, 11.29, 14.25], [0.0, 9.03, 14.23], [4.51, 9.02, 17.43], [2.3, 11.29, 17.64], [4.19, 2.69, 30.73], [3.46, 4.05, 28.66], [4.2, 2.69, 26.5], [3.47, 4.05, 24.37], [4.2, 2.68, 22.21], [3.46, 4.03, 20.15], [4.19, 5.4, 30.73], [3.46, 6.76, 28.66], [4.2, 5.4, 26.5], [3.47, 6.76, 24.36], [4.21, 5.4, 22.18], [3.51, 6.76, 20.09], [1.93, 4.05, 30.73], [1.2, 5.4, 28.66], [1.94, 4.05, 26.5], [1.21, 5.4, 24.36], [1.93, 4.04, 22.21], [1.25, 5.41, 20.1], [4.19, 8.11, 30.73], [3.46, 9.47, 28.66], [4.2, 8.11, 26.5], [3.47, 9.46, 24.37], [4.21, 8.11, 22.18], [3.46, 9.48, 20.15], [1.93, 6.76, 30.73], [1.2, 8.11, 28.66], [1.94, 6.76, 26.5], [1.21, 8.11, 24.36], [1.96, 6.76, 22.21], [1.25, 8.1, 20.1], [4.19, 10.82, 30.73], [3.46, 12.17, 28.66], [4.2, 10.82, 26.5], [3.46, 12.18, 24.37], [4.2, 10.83, 22.21], [3.45, 12.16, 20.09], [1.93, 9.47, 30.73], [1.2, 10.82, 28.66], [1.94, 9.46, 26.5], [1.2, 10.82, 24.37], [1.93, 9.47, 22.21], [1.2, 10.81, 20.1], [4.19, 13.53, 30.73], [3.46, 1.34, 28.66], [4.2, 13.53, 26.5], [3.46, 1.33, 24.37], [4.19, 13.53, 22.18], [3.45, 1.35, 20.09], [1.93, 12.17, 30.73], [1.2, 13.53, 28.66], [1.94, 12.17, 26.5], [1.2, 13.53, 24.36], [1.94, 12.17, 22.21], [1.23, 13.53, 20.15], [1.93, 1.34, 30.73], [1.2, 2.69, 28.66], [1.94, 1.34, 26.5], [1.2, 2.69, 24.36], [1.94, 1.34, 22.21], [1.2, 2.7, 20.1]], "relaxed_positions_A": [[2.26, 2.28, 7.82], [4.51, 0.02, 7.67], [4.52, 0.01, 10.98], [2.25, 2.27, 11.0], [2.26, 2.26, 14.21], [0.0, 0.01, 14.16], [0.02, 13.55, 17.31], [2.31, 2.25, 17.56], [2.26, 6.79, 7.82], [4.51, 4.53, 7.67], [4.52, 4.53, 10.98], [2.25, 6.79, 11.0], [2.26, 6.78, 14.2], [4.52, 4.53, 14.16], [4.52, 4.5, 17.31], [2.18, 6.77, 17.63], [2.26, 11.31, 7.82], [4.51, 9.05, 7.67], [4.52, 9.04, 10.98], [2.25, 11.3, 11.0], [2.26, 11.3, 14.21], [0.0, 9.03, 14.17], [4.52, 9.04, 17.31], [2.31, 11.29, 17.56], [4.18, 2.7, 30.64], [3.45, 4.05, 28.57], [4.19, 2.7, 26.4], [3.46, 4.05, 24.24], [4.19, 2.7, 22.1], [3.46, 4.02, 20.03], [4.18, 5.41, 30.64], [3.45, 6.76, 28.57], [4.19, 5.41, 26.4], [3.46, 6.76, 24.24], [4.2, 5.4, 22.07], [3.5, 6.76, 19.99], [1.93, 4.05, 30.64], [1.2, 5.41, 28.57], [1.93, 4.05, 26.4], [1.2, 5.41, 24.22], [1.93, 4.06, 22.11], [1.23, 5.41, 19.99], [4.18, 8.12, 30.64], [3.45, 9.47, 28.57], [4.19, 8.11, 26.4], [3.46, 9.47, 24.24], [4.2, 8.12, 22.07], [3.46, 9.5, 20.03], [1.93, 6.76, 30.64], [1.2, 8.12, 28.57], [1.93, 6.76, 26.4], [1.2, 8.11, 24.22], [1.94, 6.76, 22.11], [1.23, 8.11, 19.99], [4.18, 10.82, 30.64], [3.45, 12.18, 28.57], [4.19, 10.82, 26.4], [3.46, 12.18, 24.24], [4.19, 10.83, 22.1], [3.45, 12.17, 19.99], [1.93, 9.47, 30.64], [1.2, 10.82, 28.57], [1.93, 9.47, 26.4], [1.2, 10.83, 24.23], [1.94, 9.47, 22.11], [1.19, 10.81, 20.0], [4.18, 13.53, 30.64], [3.45, 1.34, 28.57], [4.19, 13.53, 26.4], [3.46, 1.34, 24.24], [4.2, 13.53, 22.07], [3.45, 1.36, 19.99], [1.93, 12.18, 30.64], [1.2, 13.53, 28.57], [1.93, 12.18, 26.4], [1.2, 13.53, 24.23], [1.93, 12.18, 22.11], [1.22, 13.53, 20.02], [1.93, 1.34, 30.64], [1.2, 2.7, 28.57], [1.93, 1.34, 26.4], [1.2, 2.69, 24.22], [1.93, 1.34, 22.11], [1.19, 2.72, 20.0]], "largest_force_eV_per_A": 0.024}, "notes_on_the_results": {"warnings": ["NdSb has few states at its Fermi level, which its faces, strain or doping can therefore move, and it's calculated without spin–orbit coupling."]}, "run_times": ["structure search with the learned potential PET-MAD and D3 (84 atoms): 155 s on 16 vCPUs (AMD EPYC).", "r²SCAN+rVV10 relaxation of a slab in our DFT code, 3 runs (24 to 84 atoms): 85 to 440 s each on 16 vCPUs (Intel Xeon).", "r²SCAN+rVV10 single point of a slab in our DFT code (84 atoms): 192 s on 60 vCPUs (AMD EPYC).", "r²SCAN+rVV10 single point of a slab in our DFT code, 2 runs (24 to 60 atoms): 125 to 236 s each on 16 vCPUs (Intel Xeon)."]}